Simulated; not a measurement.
{"formula": "TaVB4", "space_group": "P6/mmm", "property": "electric field gradients and quadrupole couplings", "method": {"name": "r²SCAN", "program": "dft", "known_error": "In our tests on 74 crystals, none a known magnet or with a U, 83 quadrupole couplings lay typically 10% from the measured ones, but small ones can be far off, and in four salts with nearly degenerate d orbitals Fe's Mössbauer splittings were mostly 1.6 to 3 times too large."}, "notes": ["The gradients are for atoms at rest. Vzz is the tensor's principal value of largest size. A coupling is the size of eQVzz/h, for the isotope's tabulated quadrupole moment Q (Stone, IAEA, INDC(NDS)-0833, 2021).", "Spin–orbit coupling is left out, which can move the gradients at and beside Ta. In our tests it moved some heavy elements' by next to nothing, and Bi's in Bi₂Se₃ by over half.", "The gradients are those of the magnetic state, whose order, uneven filling of the orbitals or slight distortion can give a site a gradient or an asymmetry that the structure's symmetry forbids. Where it makes a site's atoms differ, the largest is given. An NQR line leaves out the hyperfine field of that order, which would split it."], "caution": "Some of these results are doubtful; see the notes after them.", "values": {"sites": {"Ta": {"Vzz_1e21_V_per_m2": 10.5, "asymmetry": 0.04, "isotope": "181Ta", "quadrupole_coupling_size_MHz": 808, "highest_NQR_line_MHz": 173}, "V": {"Vzz_1e21_V_per_m2": 1.1, "asymmetry": 0.44, "isotope": "51V", "quadrupole_coupling_size_MHz": 1.39, "highest_NQR_line_MHz": 0.291}, "B": {"Vzz_1e21_V_per_m2": 0.18, "asymmetry": 0.01, "Vzz_axis": "along c", "isotope": "11B", "quadrupole_coupling_size_MHz": 0.178, "highest_NQR_line_MHz": 0.089}}}, "structure": {"cell": {"a": 3.044, "c": 6.346}, "sites": [["Ta", "1a", 0, 0, 0], ["V", "1b", 0, 0, 0.5], ["B", "4h", "1/3", "2/3", 0.2622]], "relaxed_in": "r²SCAN", "starting_structure": "a calculated one from the Materials Project"}, "ground_state": {"method": "r²SCAN", "program": "dft", "energy_above_hull_meV_per_atom": 35, "magnetic_order": "antiferromagnetic"}, "notes_on_the_results": {"notes": ["Among the atoms of B, Vzz lies along 2 different directions.", "By Löwdin's projections, B's p orbital along the axis of Vzz holds 0.92 electrons, and the two across it 0.87 each on average. These counts move charge from anions to cations, so they compare only between sites with like neighbours, and to about 0.03 electron. In our tests an imbalance of under 0.2 electron followed the gradient poorly.", "At Ta and V, a coarser mesh of k-points may change the gradient by up to a quarter, or by 0.04 × 10²¹ V/m² where it is small.", "The remaining notes are on the crystal's structure and ground state.", "Only some starts reach its moments, and DFT often gives such a metal moments that the real one lacks, so this one's may not be real."]}, "run_times": {"this_property": ["r²SCAN single point with electric field gradients, 2 runs (12 atoms, spin-polarised): 15 s (840 k-points) and 22 s (1,890 k-points) on 16 vCPUs (AMD EPYC).", "r²SCAN single point (12 atoms, 1,024 k-points, spin-polarised): 12 s on 16 vCPUs (AMD EPYC).", "Together these used 13 vCPU-minutes."]}}